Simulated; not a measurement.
{"material": "P4/mmm SrNb₄O₆(001) on Pm-3m VIr₃(100)", "family": "joints between two conductors", "design": {"substrate": "VIr3", "film": "SrNb4O6", "fit": 1}, "method": "One abrupt interface between two stoichiometric slabs in vacuum, at 0 K, with the film strained to the substrate. Indices are on the axes of each space group's standard setting. Each crystal was relaxed beforehand in r²SCAN+rVV10 in VASP. The learned potential PET-MAD ranked its faces and endings, and with D3 chose the arrangement, and but for magnetic metals and some other magnets set the film's thinning and inner displacements and each slab's far face, which DFT holds as they are. r²SCAN+rVV10 in our DFT code (PAW, 480 eV, dipole correction) relaxed up to 6 Å on each side of the interface, and the same atoms of each slab alone, for up to three pairs of endings. The values are those of the pair with the highest work of separation less the cost of its two cuts, which is the potential's less what the bare slabs gain in DFT.", "check_against_measurements": {"summary": "The works were compared with published values for 30 pairs. The 6 pairs of solid elements, whose values rest on estimated surface energies, were 0.27 J/m² off (root mean square), but the 24 of a metal on a carbide, nitride or boride, mostly measured as liquid drops and then raised by 28% (the median by which the solid metals' calculated surface energies exceed their liquids' measured surface tensions), were 1.3 J/m² too high on average, and their differences hardly beat predicting none (1.15 against 1.26 J/m²). The work functions of 41 faces, nearly all of elements, were 0.31 eV off, and 0.11 eV too low on average. Works between other compounds, and the distance, are unchecked. About a fifth of the library was added after this comparison: most of its magnets, ordered alloys and semimetals, every crystal of over 24 atoms, and those with Pr, Nd or a noble gas.", "properties": {"work of separation": {"bar": "missed, with an error in a change of 1.18 J/m², against a bar of 0.45 and 1.44 for predicting no change", "least_change_taken_as_resolved": "1.45 J/m²"}, "contact potential": {"bar": "missed, with an error in a change of 0.41 eV, against a bar of 0.30 and 0.82 for predicting no change", "least_change_taken_as_resolved": "0.45 eV"}}}, "warnings": ["Nothing tests how far the two crystals would react in time, or whether this interface could be grown. Other faces, endings or oxygen contents can give very different values."], "caution": "Some of these results are doubtful; see the notes after them.", "substrate": {"formula": "VIr3", "space_group": "Pm-3m", "lattice_lengths_A": [3.8, 3.8, 3.8], "face": "(100)", "cells_in_the_ending": 1, "outer_planes_before_relaxing": "VIr, Ir₂ at 1.9 Å", "on_the_relaxed_bare_face": "each element's outermost atom lies at a depth of 0.0 Å for Ir and 0.0 Å for V", "bare_work_function_eV": 5.25}, "film": {"formula": "SrNb4O6", "space_group": "P4/mmm", "lattice_lengths_A": [4.162, 4.162, 16.19], "face": "(001)", "cells_in_the_ending": 1, "outer_planes_before_relaxing": "NbO₂, Nb₂O at 2.2 Å", "on_the_relaxed_bare_face": "each element's outermost atom lies at a depth of 0.0 Å for O, 0.1 Å for Nb and 10.0 Å for Sr", "note": "The lattice lengths are the unstrained crystal's, and the bare levels the strained film's.", "bare_work_function_eV": 3.19}, "fit": "4 cells of SrNb₄O₆(001) on 5 of VIr₃(100), with [010] along [012], in 72.2 Å² and 168 atoms; the film is strained by +2.1% and +2.1% in the plane and −0.9% along its normal", "values": {"work_of_separation_J_per_m2": 2.18, "shortest_distance_across_A": 2.12, "contact_potential_eV": -2.06}, "standard_errors": {}, "definitions": {"work_of_separation_J_per_m2": "The energy to part the interface into two relaxed slabs, with the film still strained.", "shortest_distance_across_A": "The shortest distance between an atom of the substrate and one of the film.", "contact_potential_eV": "The film's work function less the substrate's, on the bare faces that join."}, "search": ["the learned potential PET-MAD, with D3's dispersion, relaxed 32 placings of 4 pairs of endings, and has a work of separation of 2.35 J/m² for this one", "VIr₃ ends, before relaxing and in one cell of its face, in VIr, Ir₂ at 1.9 Å", "SrNb₄O₆ ends, before relaxing and in one cell of its face, in NbO₂, Nb₂O at 2.2 Å"], "other_endings": ["in the same DFT with VIr₃ ending in Ir₂, VIr at 1.9 Å, which ranks 0.16 J/m² behind: contact potential −2.00 eV and work of separation 2.02 J/m², with a bare work function of 5.18 eV for VIr₃ and Nb–Ir nearest across (its joined cell's furthest atom, of Nb, moved 0.57 Å; less sure, for an unsettled relaxation)", "in the same DFT with SrNb₄O₆ ending in SrO, NbO₂ at 2.0 Å, which ranks 0.44 J/m² behind: contact potential −4.05 eV and work of separation 1.76 J/m², with a bare work function of 1.20 eV for SrNb₄O₆ and O–V nearest across (its joined cell's furthest atom, of V, moved 0.92 Å)"], "bonding": "shortest distance across 2.12 Å (O–V, the film's atom first); contacts within 1.17 times their covalent radii and 0.7 Å of both atoms' shortest: O–V 5.5 per nm² at 2.12 Å, O–Ir 5.5 per nm² at 2.26 Å, Nb–Ir 6.9 per nm² at 2.46–2.76 Å, Nb–V 1.4 per nm² at 2.59 Å", "structure": {"cell_A": [[3.8, 7.599, 0.0], [-7.599, 3.8, 0.0], [0.0, 0.0, 43.2]], "symbols": "Ir Ir V Ir Ir Ir V Ir Ir Ir V Ir Ir Ir V Ir Ir Ir V Ir Ir Ir V Ir Ir Ir V Ir Ir Ir V Ir Ir Ir V Ir Ir Ir V Ir Ir Ir V Ir Ir Ir V Ir Ir Ir V Ir Ir Ir V Ir Ir Ir V Ir Ir Ir V Ir Ir Ir V Ir Ir Ir V Ir Ir Ir V Ir Ir Ir V Ir Sr O Nb O O O Sr O O Nb Nb Nb O Nb O O O Nb Nb Nb O O Sr O Nb O O O Sr O O Nb Nb Nb O Nb O O O Nb Nb Nb O O Sr O Nb O O O Sr O O Nb Nb Nb O Nb O O O Nb Nb Nb O O Sr O Nb O O O Sr O O Nb Nb Nb O Nb O O O Nb Nb Nb O O", "substrate_atoms": 80, "positions_from_the_learned_potential_A": [[-3.8, 5.7, 6.87], [-1.89, 3.8, 6.87], [-3.79, 3.8, 8.59], [-1.9, 5.7, 8.66], [-3.8, 5.7, 10.58], [-1.9, 3.8, 10.58], [-3.8, 3.8, 12.46], [-1.9, 5.7, 12.46], [-3.8, 5.7, 14.36], [-1.9, 3.8, 14.36], [-3.78, 3.82, 16.21], [-1.89, 5.68, 16.25], [-3.73, 5.68, 18.16], [-1.9, 3.8, 18.26], [-3.92, 3.94, 20.12], [-1.84, 5.72, 20.12], [-3.8, 9.5, 6.87], [-1.89, 7.6, 6.87], [-3.79, 7.6, 8.59], [-1.9, 9.5, 8.66], [-3.8, 9.5, 10.58], [-1.9, 7.6, 10.58], [-3.8, 7.6, 12.46], [-1.9, 9.5, 12.46], [-3.8, 9.5, 14.36], [-1.9, 7.6, 14.36], [-3.82, 7.61, 16.21], [-1.92, 9.48, 16.25], [-3.8, 9.5, 18.26], [-1.95, 7.6, 18.14], [-3.94, 7.48, 20.13], [-1.89, 9.44, 20.12], [0.0, 1.9, 6.87], [-5.69, 3.8, 6.87], [-7.59, 3.8, 8.59], [-5.7, 5.7, 8.66], [0.0, 1.9, 10.58], [-5.7, 3.8, 10.58], [0.0, 0.0, 12.46], [-5.7, 5.7, 12.46], [0.0, 1.9, 14.36], [-5.7, 3.8, 14.36], [-3.78, 11.38, 16.21], [-5.7, 5.7, 16.29], [-0.07, 1.92, 18.16], [-5.72, 3.73, 18.16], [-7.46, 3.91, 20.13], [-5.7, 5.7, 19.79], [0.0, 5.7, 6.87], [-5.69, 7.6, 6.87], [0.0, 3.8, 8.59], [1.9, 5.7, 8.66], [0.0, 5.7, 10.58], [1.9, 3.8, 10.58], [0.0, 3.8, 12.46], [1.9, 5.7, 12.46], [0.0, 5.7, 14.36], [1.9, 3.8, 14.36], [-0.01, 3.78, 16.21], [1.91, 5.71, 16.25], [0.0, 5.65, 18.14], [1.92, 3.87, 18.16], [0.11, 3.66, 20.12], [1.89, 5.77, 20.12], [-3.8, 1.9, 6.87], [1.91, 7.6, 6.87], [0.0, 7.6, 8.59], [-1.9, 1.9, 8.66], [0.0, 9.5, 10.58], [1.9, 7.6, 10.58], [0.0, 7.6, 12.46], [-1.9, 1.9, 12.46], [-0.0, 9.5, 14.36], [1.9, 7.6, 14.36], [0.0, 7.6, 16.25], [-1.92, 1.91, 16.25], [-3.8, 1.95, 18.14], [1.95, 7.6, 18.14], [0.0, 7.6, 19.61], [-1.97, 1.89, 20.12], [-0.82, 1.22, 35.97], [-5.81, 5.5, 36.33], [-5.65, 5.83, 34.43], [0.06, 3.0, 34.44], [-6.64, 3.84, 34.41], [-5.73, 5.66, 32.5], [-0.92, 0.99, 32.26], [0.0, 2.84, 30.59], [-6.65, 3.8, 30.59], [-5.7, 5.7, 30.41], [0.0, 2.84, 28.48], [-6.65, 3.8, 28.48], [-0.95, 0.95, 28.4], [-5.7, 5.7, 26.23], [0.0, 2.86, 26.35], [-6.67, 3.8, 26.35], [-0.96, 0.96, 24.33], [0.09, 2.86, 24.22], [-6.67, 3.89, 24.22], [-5.7, 5.7, 22.25], [0.14, 3.18, 22.13], [-6.99, 3.94, 22.13], [1.08, 5.02, 35.97], [-3.91, 9.3, 36.33], [-3.75, 9.62, 34.43], [1.96, 6.8, 34.44], [-4.74, 7.64, 34.41], [-3.83, 9.46, 32.5], [0.98, 4.79, 32.26], [1.9, 6.64, 30.59], [-4.75, 7.6, 30.59], [-3.8, 9.49, 30.41], [1.9, 6.64, 28.48], [-4.75, 7.6, 28.48], [0.95, 4.75, 28.4], [-3.8, 9.5, 26.43], [1.9, 6.64, 26.38], [-4.74, 7.59, 26.35], [0.96, 4.75, 24.33], [1.8, 6.66, 24.26], [-4.73, 7.5, 24.22], [-3.8, 9.5, 22.05], [1.79, 6.47, 22.21], [-4.42, 7.46, 22.13], [-4.62, 3.12, 35.97], [-2.01, 3.6, 36.33], [-1.85, 3.93, 34.43], [-3.74, 4.9, 34.44], [-2.84, 1.94, 34.41], [-1.93, 3.76, 32.5], [-4.72, 2.89, 32.26], [-3.8, 4.74, 30.59], [-2.85, 1.9, 30.59], [-1.9, 3.8, 30.41], [-3.8, 4.74, 28.48], [-2.85, 1.9, 28.48], [-4.75, 2.85, 28.4], [-1.9, 3.8, 26.42], [-3.81, 4.73, 26.35], [-2.85, 1.9, 26.38], [-4.77, 2.84, 24.33], [-3.89, 4.73, 24.22], [-2.87, 1.79, 24.27], [-1.9, 3.8, 22.04], [-3.94, 4.42, 22.13], [-2.68, 1.8, 22.21], [-2.72, 6.92, 35.97], [-0.11, 7.4, 36.33], [0.05, 7.73, 34.43], [-1.84, 8.7, 34.44], [-0.94, 5.74, 34.41], [-0.03, 7.56, 32.5], [-2.82, 6.69, 32.26], [-1.9, 8.54, 30.59], [-0.95, 5.7, 30.59], [0.0, 7.6, 30.41], [-1.9, 8.54, 28.48], [-0.95, 5.7, 28.48], [-2.85, 6.64, 28.4], [-0.0, 7.6, 26.27], [-1.9, 8.55, 26.38], [-0.96, 5.7, 26.38], [-2.84, 6.63, 24.33], [-1.8, 8.53, 24.26], [-0.94, 5.8, 24.26], [-0.0, 7.6, 22.2], [-1.8, 8.73, 22.21], [-1.13, 5.8, 22.21]], "relaxed_positions_A": [[-3.8, 5.7, 6.87], [-1.89, 3.8, 6.87], [-3.79, 3.8, 8.59], [-1.9, 5.7, 8.66], [-3.8, 5.7, 10.58], [-1.9, 3.8, 10.58], [-3.8, 3.8, 12.46], [-1.9, 5.7, 12.46], [-3.8, 5.7, 14.36], [-1.9, 3.8, 14.36], [-3.8, 3.81, 16.2], [-1.89, 5.69, 16.25], [-3.74, 5.69, 18.17], [-1.9, 3.8, 18.22], [-3.9, 3.96, 20.1], [-1.84, 5.7, 20.1], [-3.8, 9.5, 6.87], [-1.89, 7.6, 6.87], [-3.79, 7.6, 8.59], [-1.9, 9.5, 8.66], [-3.8, 9.5, 10.58], [-1.9, 7.6, 10.58], [-3.8, 7.6, 12.46], [-1.9, 9.5, 12.46], [-3.8, 9.5, 14.36], [-1.9, 7.6, 14.36], [-3.81, 7.6, 16.2], [-1.91, 9.49, 16.25], [-3.8, 9.5, 18.22], [-1.96, 7.6, 18.16], [-3.96, 7.5, 20.1], [-1.9, 9.44, 20.1], [0.0, 1.9, 6.87], [-5.69, 3.8, 6.87], [-7.59, 3.8, 8.59], [-5.7, 5.7, 8.66], [0.0, 1.9, 10.58], [-5.7, 3.8, 10.58], [0.0, 0.0, 12.46], [-5.7, 5.7, 12.46], [0.0, 1.9, 14.36], [-5.7, 3.8, 14.36], [-3.79, 11.4, 16.2], [-5.7, 5.7, 16.28], [-0.06, 1.91, 18.17], [-5.71, 3.74, 18.17], [-7.44, 3.89, 20.1], [-5.7, 5.7, 19.8], [0.0, 5.7, 6.87], [-5.69, 7.6, 6.87], [0.0, 3.8, 8.59], [1.9, 5.7, 8.66], [0.0, 5.7, 10.58], [1.9, 3.8, 10.58], [0.0, 3.8, 12.46], [1.9, 5.7, 12.46], [0.0, 5.7, 14.36], [1.9, 3.8, 14.36], [-0.0, 3.79, 16.2], [1.91, 5.71, 16.25], [-0.0, 5.64, 18.16], [1.91, 3.86, 18.17], [0.09, 3.64, 20.1], [1.89, 5.76, 20.1], [-3.8, 1.9, 6.87], [1.91, 7.6, 6.87], [0.0, 7.6, 8.59], [-1.9, 1.9, 8.66], [0.0, 9.5, 10.58], [1.9, 7.6, 10.58], [0.0, 7.6, 12.46], [-1.9, 1.9, 12.46], [0.0, 9.5, 14.36], [1.9, 7.6, 14.36], [0.0, 7.6, 16.23], [-1.91, 1.91, 16.25], [-3.8, 1.96, 18.16], [1.95, 7.6, 18.16], [-0.0, 7.6, 19.64], [-1.96, 1.9, 20.1], [-0.83, 1.23, 35.95], [-5.82, 5.5, 36.31], [-5.66, 5.83, 34.41], [0.05, 3.0, 34.42], [-6.65, 3.84, 34.39], [-5.74, 5.66, 32.49], [-0.93, 1.0, 32.24], [-0.01, 2.85, 30.58], [-6.66, 3.8, 30.58], [-5.71, 5.7, 30.39], [-0.01, 2.85, 28.47], [-6.66, 3.8, 28.47], [-0.96, 0.95, 28.39], [-5.71, 5.7, 26.31], [0.0, 2.86, 26.35], [-6.67, 3.81, 26.35], [-0.96, 0.96, 24.32], [0.03, 2.88, 24.22], [-6.69, 3.83, 24.22], [-5.7, 5.7, 22.26], [0.12, 3.13, 22.16], [-6.94, 3.93, 22.16], [1.07, 5.03, 35.95], [-3.92, 9.3, 36.31], [-3.76, 9.63, 34.41], [1.95, 6.8, 34.42], [-4.75, 7.64, 34.39], [-3.84, 9.46, 32.49], [0.97, 4.79, 32.24], [1.89, 6.65, 30.58], [-4.76, 7.6, 30.58], [-3.81, 9.5, 30.39], [1.89, 6.65, 28.47], [-4.76, 7.6, 28.47], [0.94, 4.75, 28.39], [-3.81, 9.5, 26.32], [1.89, 6.64, 26.37], [-4.75, 7.59, 26.35], [0.96, 4.75, 24.32], [1.86, 6.64, 24.26], [-4.72, 7.56, 24.22], [-3.8, 9.5, 22.1], [1.82, 6.49, 22.24], [-4.47, 7.47, 22.16], [-4.63, 3.13, 35.95], [-2.02, 3.6, 36.31], [-1.86, 3.93, 34.41], [-3.75, 4.9, 34.42], [-2.85, 1.94, 34.39], [-1.94, 3.76, 32.49], [-4.73, 2.9, 32.24], [-3.81, 4.75, 30.58], [-2.86, 1.9, 30.58], [-1.91, 3.8, 30.39], [-3.81, 4.75, 28.47], [-2.86, 1.9, 28.47], [-4.76, 2.85, 28.39], [-1.91, 3.8, 26.32], [-3.82, 4.74, 26.35], [-2.85, 1.89, 26.37], [-4.77, 2.84, 24.33], [-3.84, 4.72, 24.22], [-2.85, 1.86, 24.26], [-1.9, 3.8, 22.1], [-3.93, 4.47, 22.16], [-2.69, 1.82, 22.24], [-2.73, 6.93, 35.95], [-0.12, 7.4, 36.31], [0.04, 7.73, 34.41], [-1.85, 8.7, 34.42], [-0.95, 5.74, 34.39], [-0.04, 7.56, 32.49], [-2.83, 6.69, 32.24], [-1.91, 8.55, 30.58], [-0.96, 5.7, 30.58], [-0.01, 7.6, 30.39], [-1.91, 8.55, 28.47], [-0.96, 5.7, 28.47], [-2.86, 6.65, 28.39], [-0.01, 7.6, 26.31], [-1.9, 8.56, 26.37], [-0.97, 5.7, 26.37], [-2.85, 6.63, 24.33], [-1.87, 8.56, 24.26], [-0.96, 5.74, 24.26], [-0.0, 7.6, 22.22], [-1.83, 8.71, 22.24], [-1.11, 5.78, 22.24]], "largest_force_eV_per_A": 0.154}, "notes_on_the_results": {"warnings": ["Relaxation hadn't settled in the joined cell (0.15 eV/Å)."]}, "run_times": ["structure search with the learned potential PET-MAD and D3 (168 atoms): 402 s on 16 vCPUs (AMD EPYC).", "r²SCAN+rVV10 relaxation of a slab in our DFT code, 5 runs (168 atoms): 3,623 to 6,006 s each on 16 vCPUs (Intel Xeon).", "r²SCAN+rVV10 relaxation of a slab in our DFT code, 2 runs (88 to 168 atoms): 958 to 3,859 s each on 16 vCPUs (Intel Xeon).", "r²SCAN+rVV10 single point of a slab in our DFT code, 3 runs (168 atoms): 199 to 287 s each on 60 vCPUs (AMD EPYC, Intel Xeon).", "r²SCAN+rVV10 relaxation of a slab in our DFT code, 4 runs (80 to 168 atoms): 61 to 2,043 s each on 16 vCPUs (AMD EPYC, Intel Xeon).", "r²SCAN+rVV10 single point of a slab in our DFT code, 4 runs (80 to 88 atoms): 38 to 284 s each on 16 vCPUs (AMD EPYC, Intel Xeon)."]}